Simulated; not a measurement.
{"material": "amorphous Ti₅₇Zr₃₃Si₁₀", "family": "amorphous metals", "design": {"base": "Ti", "second": "Zr", "second_percent": 33, "third": "Si", "third_percent": 10, "fourth": null, "fourth_percent": 0}, "nominal_atomic_percent": {"Si": 10.0, "Ti": 57.0, "Zr": 33.0}, "method": "One cell of this glass, which learned potentials quenched from the melt and DFT then relaxed. One cell's values scatter about the glass's. So fast a quench leaves more disorder than a real glass has, and the composition may really crystallise or unmix. VASP then calculated the cells in r²SCAN at one k-point, without spin. A cell counts as relaxed if no force is over 0.15 eV/Å. For the moduli, our DFT code relaxed the atoms of this cell further, to a tolerance of 0.01 eV/Å, in r²SCAN at one k-point, at VASP's volume and with spin treated as in VASP. No atom moved by more than 0.05 Å. Our DFT code then relaxed the atoms again under each of six strains, at ±1%. A cell gives no moduli if an atom then moves by over 0.15 Å. One k-point is coarse for a metal, so a finer mesh could move the moduli either way. The moduli are Voigt's averages, an upper bound. Neighbours are counted within the mean of their solid-angle shells, and their means are over the atoms. The mean bond length averages each kind of bond's median. The formation energy is from the elements' crystals and molecules, whose runs had their own cutoff and k-meshes, with no correction.", "check_against_measurements": {"summary": "Against measurements on amorphous metals, this method's mean error, and its root-mean-square error in a change, were: density 3% high and 9% (31 cases); Young's modulus 9% low and 17% (58 cases, and 2 with no value). Over amorphous materials of all sorts, they were 1% high and 2% for 50 bond lengths, and 1% high and 13% for 53 coordination numbers. No formation energy or thermal conductivity was compared. Magnetisations were compared almost only for alloys rich in Fe, Co and Ni. The spins start parallel, so a dilute alloy can keep a moment here and really be no ferromagnet, as Co₄₅Y₅₅ did, with 0.12 T. Moduli for which DFT relaxed the atoms under strain, as here, weren't compared with measurements. In those that were, a learned potential proposed how the atoms shift, which relaxes them less fully, and so gives stiffer values. So this record's method is probably further below measured moduli, on average, than that comparison shows.", "properties": {"density": {"bar": "missed, with an error in a change of 9%, against a bar of 5.5% and 80% for predicting no change", "least_change_taken_as_resolved": "10%"}, "Young's modulus": {"bar": "unchecked", "least_change_taken_as_resolved": "22%"}}}, "atoms_in_the_cell": {"Si": 10, "Ti": 57, "Zr": 33}, "density_g_per_cm3": 5.277, "youngs_modulus_gpa": 82.747, "mean_coordination": 11.9, "mean_bond_length_angstrom": 2.981, "formation_energy_ev_per_atom": -0.072, "bulk_modulus_gpa": 105.106, "shear_modulus_gpa": 30.226, "failures": [], "structure_from_the_learned_potential": {"cubic_cell_side_angstrom": 12.375, "positions_angstrom": {"Si": [[0.194, 4.261, 12.205], [11.445, 3.806, 3.591], [0.543, 10.428, 9.081], [10.746, 8.126, 7.225], [4.694, 11.843, 4.583], [5.606, 4.247, 8.876], [3.442, 8.013, 1.529], [10.31, 3.607, 9.476], [1.015, 2.09, 7.627], [9.027, 5.109, 6.09]], "Ti": [[2.315, 10.241, 11.011], [4.636, 10.01, 0.221], [0.515, 12.002, 6.991], [0.707, 9.134, 6.799], [4.154, 6.558, 3.533], [2.996, 11.189, 8.444], [12.044, 10.367, 11.683], [8.702, 7.143, 10.528], [7.106, 4.138, 1.821], [11.557, 2.078, 11.297], [1.004, 3.066, 1.974], [8.215, 1.288, 2.281], [10.852, 12.021, 10.093], [10.528, 10.646, 7.805], [8.195, 3.57, 7.984], [10.644, 8.109, 0.063], [0.991, 6.471, 10.786], [6.22, 1.902, 0.433], [5.937, 8.71, 2.127], [0.63, 3.86, 9.512], [7.123, 6.775, 3.046], [5.345, 8.447, 8.039], [11.641, 10.006, 1.991], [3.928, 9.665, 3.42], [5.763, 6.584, 9.931], [10.418, 0.111, 5.614], [10.71, 5.576, 11.147], [4.868, 10.309, 9.994], [8.968, 10.808, 3.216], [11.414, 8.291, 9.724], [2.172, 2.714, 11.819], [2.318, 7.106, 5.914], [4.101, 3.347, 1.681], [8.285, 8.639, 8.418], [2.149, 10.4, 1.47], [3.359, 2.749, 8.859], [7.965, 11.31, 9.154], [9.234, 5.266, 3.412], [9.943, 5.955, 8.344], [9.344, 9.884, 10.792], [11.009, 1.403, 8.367], [7.565, 0.082, 4.745], [0.426, 6.416, 8.059], [5.732, 7.623, 5.479], [4.528, 5.801, 6.971], [8.448, 10.573, 6.241], [3.615, 7.749, 11.266], [7.129, 6.134, 7.676], [1.375, 5.101, 3.884], [6.553, 9.898, 4.482], [1.049, 8.211, 0.357], [8.642, 6.374, 0.837], [3.084, 5.551, 9.308], [2.352, 8.295, 8.834], [8.266, 9.313, 0.947], [6.766, 8.842, 11.069], [9.772, 8.023, 2.926]], "Zr": [[8.606, 7.69, 5.563], [3.149, 0.942, 6.314], [3.608, 3.649, 4.485], [11.261, 3.701, 6.705], [8.293, 0.934, 7.381], [9.855, 12.07, 0.462], [1.478, 11.328, 4.262], [3.17, 0.722, 2.527], [0.756, 0.353, 0.653], [11.115, 0.801, 2.969], [1.321, 0.636, 9.872], [6.071, 11.643, 2.204], [9.057, 2.671, 4.75], [3.879, 0.327, 11.67], [10.036, 3.317, 1.15], [5.765, 11.516, 7.191], [5.667, 6.469, 0.469], [6.92, 11.69, 11.724], [11.558, 6.416, 5.23], [4.637, 4.05, 11.387], [2.015, 4.343, 6.755], [5.936, 1.479, 9.512], [5.653, 2.623, 6.695], [6.59, 4.841, 4.896], [7.759, 4.475, 10.836], [11.783, 5.975, 1.848], [2.427, 5.545, 0.948], [1.283, 8.168, 3.389], [0.76, 1.998, 4.851], [5.776, 1.935, 3.725], [8.727, 1.692, 10.796], [11.168, 9.737, 4.922], [3.543, 9.688, 6.113]]}}, "structure_relaxed_by_dft": {"cubic_cell_side_angstrom": 12.373, "positions_angstrom": {"Si": [[0.186, 4.263, 12.176], [11.452, 3.782, 3.561], [0.559, 10.457, 9.053], [10.741, 8.114, 7.267], [4.694, 11.825, 4.554], [5.621, 4.185, 8.887], [3.434, 7.927, 1.576], [10.333, 3.605, 9.489], [0.981, 2.075, 7.599], [9.008, 5.132, 6.074]], "Ti": [[2.26, 10.192, 11.011], [4.616, 10.001, 0.205], [0.532, 11.994, 6.959], [0.691, 9.132, 6.802], [4.184, 6.595, 3.678], [3.014, 11.24, 8.505], [12.046, 10.375, 11.665], [8.557, 7.075, 10.509], [7.081, 4.199, 1.882], [11.565, 2.031, 11.284], [1.026, 3.067, 1.946], [8.221, 1.361, 2.218], [10.773, 12.0, 10.123], [10.517, 10.652, 7.786], [8.237, 3.566, 7.986], [10.669, 8.138, 0.148], [0.973, 6.525, 10.813], [6.234, 1.933, 0.358], [5.906, 8.717, 2.042], [0.656, 3.858, 9.502], [7.262, 7.021, 3.148], [5.277, 8.381, 8.083], [11.695, 10.047, 2.008], [3.959, 9.605, 3.42], [5.714, 6.504, 9.985], [10.391, 0.133, 5.597], [10.713, 5.626, 11.147], [4.785, 10.282, 9.978], [9.007, 10.796, 3.182], [11.474, 8.348, 9.734], [2.148, 2.686, 11.775], [2.293, 7.12, 5.985], [4.098, 3.298, 1.676], [8.25, 8.634, 8.364], [2.21, 10.395, 1.465], [3.327, 2.697, 8.829], [7.966, 11.329, 9.11], [9.262, 5.292, 3.404], [9.926, 5.954, 8.366], [9.302, 9.829, 10.831], [10.952, 1.333, 8.363], [7.609, 0.105, 4.692], [0.356, 6.407, 8.108], [5.775, 7.728, 5.574], [4.543, 5.763, 6.909], [8.436, 10.624, 6.222], [3.629, 7.7, 11.317], [7.123, 6.131, 7.75], [1.422, 5.104, 3.856], [6.602, 9.887, 4.38], [1.046, 8.22, 0.388], [8.687, 6.391, 0.819], [3.009, 5.506, 9.337], [2.359, 8.244, 8.843], [8.269, 9.304, 0.905], [6.692, 8.834, 11.037], [9.959, 8.042, 2.989]], "Zr": [[8.647, 7.717, 5.602], [3.195, 0.95, 6.279], [3.624, 3.583, 4.496], [11.235, 3.681, 6.718], [8.231, 0.988, 7.324], [9.835, 12.086, 0.476], [1.528, 11.285, 4.252], [3.113, 0.72, 2.543], [0.753, 0.31, 0.684], [11.067, 0.792, 2.982], [1.298, 0.639, 9.873], [6.028, 11.699, 2.137], [9.003, 2.716, 4.731], [3.834, 0.291, 11.735], [10.047, 3.36, 1.091], [5.802, 11.465, 7.17], [5.747, 6.428, 0.463], [6.929, 11.716, 11.688], [11.561, 6.411, 5.25], [4.661, 4.009, 11.391], [1.983, 4.355, 6.74], [5.854, 1.417, 9.503], [5.682, 2.671, 6.668], [6.533, 4.966, 4.844], [7.742, 4.457, 10.89], [11.83, 5.948, 1.858], [2.45, 5.511, 0.881], [1.292, 8.18, 3.426], [0.81, 2.025, 4.813], [5.829, 1.94, 3.722], [8.714, 1.711, 10.739], [11.205, 9.713, 4.943], [3.537, 9.686, 6.151]]}}, "run_times": ["tight r²SCAN relaxation in our DFT code, 6 runs (100 atoms): 31 to 69 s each on 16 vCPUs (AMD EPYC, Intel Xeon).", "r²SCAN relaxations in our DFT code at a strain of each sign, 23 runs (100 atoms): 60 to 213 s each on 16 vCPUs (AMD EPYC, Intel Xeon)."]}